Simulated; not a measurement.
{"property": "migration barrier of a dopant or an impurity", "host": "TiN", "host_structure": "rock-salt", "guest": "S", "defect": "S on a site of N, paired with a vacancy of N", "definition": "The highest point of the lowest path that was found on which the guest can travel without end in at least one direction, counted from the defect's lowest form (a form is a relaxed local minimum). As for diffusion in equilibrium, the path needn't pass through that form, though a guest that starts there has to get out of it first. Only paths on which the vacancy stays within 4.3 Å of the guest's site count, so the path has any way that the vacancy needs round the guest as well as their exchange. At most one host atom may be on a site of another element, and it has to stay near the guest. It leaves out the energy to form the vacancy.", "method": "Plane-wave PAW DFT in our DFT code, on the host's r²SCAN lattice, with the supercell fixed and all atoms free. Forms were relaxed from many starts and joined by climbing-image elastic bands, in r²SCAN at 420 eV, in 128 sites with 2×2×2 k-points. In all it took 9 relaxations and 11 bands in r²SCAN. r²SCAN's barrier is from single points on the deciding structures, at 520 eV with 4×4×4 k-points. It has no spin polarisation. There is no zero-point, thermal, spin–orbit or added dispersion term.", "known_errors": "r²SCAN missed 10 measured activation energies of solutes in Cu and Al by 0.23 eV on average (at worst 0.56 too low). No other host was checked. The search can miss a lower form or path. A second one, with other random starts and twice the effort, moved 3 of 97 barriers by over 0.1 eV. VASP, on the same structures, came within 0.02 eV of 18 r²SCAN barriers of closed-shell defects in hosts with a gap, on average, and 0.11 at worst.", "migration_barrier_eV": {"r2SCAN": 3.82}, "r2SCAN_barrier_is_for_travel": "in all three dimensions", "highest_hop_in_which_the_guest_moves": {"top_over_the_lowest_form_eV": {"r2SCAN": 3.82}, "top_over_its_own_lower_end_in_r2SCAN_as_relaxed_eV": 3.84}, "directions": {"about": "These are r²SCAN's as relaxed, and those by extent count from form A. Directions and planes are in the conventional cell, and stand for their equivalents, which together may span more dimensions than one path does. All but the lowest had a lighter search, and so are upper bounds.", "r2SCAN_barriers_by_extent_of_travel_eV": {"in all three dimensions": 3.84}}, "path": {"about": "Structures and energies here are r²SCAN's as relaxed, before the final single points, and energies count from form A. A letter stands for all of a form's copies by symmetry, and a hop may be taken either way. Up to five of the lowest forms are listed, with those on the path. Other atoms than those named may lie well off their sites.", "forms": {"A": {"r2SCAN_energy_eV": 0.0, "is": "S on a site of N, with a site of N empty 3.0 Å from its own. Nearest to the guest are 6 Ti at 2.28 to 2.32 Å."}, "B": {"r2SCAN_energy_eV": 0.1, "is": "S on a site of N, with a site of N empty 4.2 Å from its own. Nearest to the guest are 6 Ti at 2.29 to 2.33 Å."}}, "hops": [{"hop": 1, "between": ["A", "A"], "largest_moves": "S by 2.9 Å", "r2SCAN_energies_along_it_eV": [0.0, 0.69, 2.86, 3.84, 3.19, 1.72, 0.58, 0.01], "is_the_highest": true}, {"hop": 2, "between": ["A", "A"], "largest_moves": "N by 3.0 Å", "r2SCAN_energies_along_it_eV": [0.0, 0.69, 2.64, 3.59, 3.69, 3.29, 2.22, 0.65, -0.02]}], "a_sequence_of_hops_that_repeats": [1, 2], "at_the_highest_saddle": "Nearest to the guest are 2 Ti at 2.05 Å and 4 Ti at 2.55 Å."}, "r2SCAN_as_relaxed_by_sites_in_the_supercell_eV": {"128": 3.84}, "structures": {"about": "The cells are the host's r²SCAN ones. The atoms are those within 4.5 Å of the guest, in Å from it, as r²SCAN relaxed them. The saddle needn't lie beside the lowest form.", "space_group": "Fm-3m (225)", "conventional_cell_ang": [[4.233, 0.0, 0.0], [0.0, 4.233, 0.0], [0.0, 0.0, 4.233]], "supercell_ang": [[0.0, 8.465, 8.465], [8.465, 0.0, 8.465], [8.465, 8.465, 0.0]], "lowest_form": ["S 0.00 0.00 0.00", "Ti 2.27 -0.15 0.00", "Ti -0.15 2.27 0.00", "Ti -0.05 -0.05 -2.31", "Ti -0.05 -0.05 2.31", "Ti -2.32 -0.03 0.01", "Ti -0.03 -2.32 0.01", "N 2.09 -0.03 -2.12", "N -0.03 2.09 -2.12", "N -0.04 2.09 2.12", "N 2.09 -0.04 2.12", "N 2.10 -2.19 0.00", "N -2.19 2.10 0.00", "N -0.04 -2.17 -2.13", "N -2.17 -0.04 -2.13", "N -2.17 -0.04 2.13", "N -0.04 -2.17 2.13", "N -2.17 -2.17 0.00", "Ti 2.07 2.07 2.19", "Ti 2.07 2.07 -2.19", "Ti -2.15 2.08 2.12", "Ti 2.08 -2.15 2.12", "Ti 2.08 -2.15 -2.12", "Ti -2.15 2.08 -2.12", "Ti -2.15 -2.15 -2.11", "Ti -2.15 -2.15 2.12", "N 4.26 -0.03 0.00", "N -0.04 4.26 0.00", "N -0.04 -0.04 4.30", "N -0.04 -0.04 -4.30", "N -0.05 -4.32 0.00", "N -4.32 -0.04 0.00"], "highest_saddle": ["S 0.00 0.00 0.00", "Ti -1.45 1.45 0.00", "Ti 1.45 -1.45 0.00", "Ti -1.03 -1.03 -2.09", "Ti 1.03 1.03 2.09", "Ti 1.02 1.02 -2.10", "Ti -1.02 -1.02 2.10", "N -1.14 1.14 -2.15", "N 1.14 -1.14 -2.15", "N -1.14 1.14 2.15", "N 1.14 -1.14 2.15", "Ti 3.27 1.06 0.00", "Ti -1.06 -3.27 0.00", "Ti -3.27 -1.06 0.00", "Ti 1.06 3.27 0.00", "N 1.07 -3.34 0.00", "N -1.07 3.34 0.00", "N 3.34 -1.07 0.00", "N -3.34 1.07 0.00", "N 1.04 3.17 -2.10", "N 3.17 1.04 -2.10", "N -3.17 -1.04 2.10", "N -1.04 -3.17 2.10", "N -3.17 -1.04 -2.10", "N -1.04 -3.17 -2.10", "N 1.04 3.17 2.10", "N 3.17 1.04 2.10", "Ti -3.21 1.07 -2.14", "Ti -1.07 3.21 2.14", "Ti 1.07 -3.21 -2.14", "Ti 3.21 -1.07 2.14", "Ti -1.07 3.21 -2.15", "Ti 3.21 -1.07 -2.15", "Ti -3.21 1.07 2.15", "Ti 1.07 -3.21 2.15", "N -1.05 -1.05 -4.20", "N 1.05 1.05 4.20", "N 1.05 1.05 -4.20", "N -1.05 -1.05 4.20", "N -3.17 -3.17 0.00", "N 3.17 3.17 0.00", "Ti -1.07 1.07 -4.22", "Ti 1.07 -1.07 -4.22", "Ti -1.07 1.07 4.22", "Ti 1.07 -1.07 4.22"]}, "warnings_in_any_run_including_those_set_aside": {"cutoff_below_recommended": "The cutoff of 420 eV is below the recommended 500 eV.", "neb_end_point": "The last end point has a residual force of 0.102 eV/Å, so the barrier from this end point is underestimated."}, "run_times": ["a stretch of the search, which is many r²SCAN relaxations and elastic bands, in our DFT code, 2 runs (127 atoms): 2,985 to 5,075 s each on 16 vCPUs (AMD EPYC).", "r²SCAN single point, at the higher cutoff and on the finer mesh, in our DFT code, 4 runs (127 atoms): 366 to 487 s each on 16 vCPUs (AMD EPYC)."]}